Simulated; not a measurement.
{"formula": "SrAgBr6", "space_group": "P-1", "property": "magnetic ground state among collinear orders", "method": {"name": "r²SCAN+rVV10", "program": "dft", "known_error": "On insulators without a U in our tests, it told rightly whether a magnet has a net moment or is an antiferromagnet in 124 of 135, missed measured ordered moments by 0.4 μB on average, and gave an order to 9 of 22 that really have none. Its competing phases and elements may have used any of our builds. Put on one zero, their energies agreed within 0.13 meV per atom in nine of ten, but about one magnetic run in fifty ended in another state."}, "notes": ["The moments are spins alone, and a site's is that within a sphere whose radius is about 0.4 of its atom's shortest bond.", "A label such as Br1 counts that element's sites, in the structure's order."], "caution": "Some of these results are doubtful; see the notes after them.", "structure": {"cell": {"a": 4.602, "b": 7.689, "c": 7.697, "alpha": 98.83, "beta": 89.22, "gamma": 93.37}, "sites": [["Ag", "1a", 0, 0, 0], ["Sr", "1e", 0.5, 0.5, 0], ["Br", "2i", 0.0168, 0.6834, 0.8329], ["Br", "2i", 0.4309, 0.0982, 0.8005], ["Br", "2i", 0.4667, 0.3731, 0.5753]], "relaxed_in": "r²SCAN+rVV10", "starting_structure": "a calculated one from the Alexandria database"}, "values": {"magnetic_order": "antiferromagnetic", "kind_of_order_is_decided_in_this_method": true, "net_moment_μB_per_formula_unit": 0.0, "site_moments_μB": {"Ag": [0.28, -0.28], "Br1": [0.1, -0.1], "Br2": [0.11, -0.11]}, "list_of_orders": [{"order": "the ground state's order (spins opposed in none of the Ag–Ag pairs at 4.60 Å and half at 7.69 Å)", "energy_meV_per_magnetic_atom": -12.3}, {"order": "spins opposed in all of the Ag–Ag pairs at 4.60 Å and all at 7.69 Å", "energy_meV_per_magnetic_atom": -11.5}, {"order": "spins opposed in all of the Ag–Ag pairs at 4.60 Å and none at 7.69 Å", "energy_meV_per_magnetic_atom": -10.1}, {"order": "spins opposed in none of the Ag–Ag pairs at 4.60 Å and all at 7.69 Å", "energy_meV_per_magnetic_atom": -1.7}, {"order": "parallel spins", "energy_meV_per_magnetic_atom": 0}]}, "ground_state": {"method": "r²SCAN+rVV10", "program": "dft", "energy_above_hull_meV_per_atom": 56}, "notes_on_the_results": {"notes": ["By their coarse meshes of k-points, the list's energies can be several meV off.", "Spins are parallel out to 4.60 Å, and opposed in half of the Ag–Ag pairs at 7.69 Å and in all at 8.73 Å. The spins form alternating (010) layers, 7.6 Å apart.", "This is the lowest state found from 13 collinear starts. The list's distances and energies, per Ag, are from rougher runs with fewer k-points, on the structure relaxed from parallel spins. With the full k-points, and relaxed only where that promised a gain, this state lies 12.3 meV per Ag below parallel spins. Relaxing this order promised next to no gain, so its structure is the one to which the parallel start relaxed. The list leaves out further states, from −0.6 up.", "In r²SCAN+rVV10, a gap as narrow as this crystal's is often half the real one, or less."]}}